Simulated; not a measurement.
{"formula": "Ca4Al6CrO16", "space_group": "I-4", "property": "dielectric response", "method": {"name": "r²SCAN perturbation theory, at 0 K", "program": "dft", "known_error": "In our tests against measurements, in r²SCAN, electronic permittivities under 5, in transition metals' compounds, were typically 10% off (4 crystals), and static ones under 20 were 4% off (85, mostly measured at room temperature)."}, "notes": ["The indices and the reflectance, at normal incidence, hold well below the gap and above the vibrations, and the polarisability is by Clausius and Mossotti's relation. A single permittivity is a mean over directions, and the single index and the reflectance follow from the mean electronic permittivity. The principal indices are listed lowest first, and the birefringence is their spread.", "Tensors have x along a and y in the plane of a and b, and a Born tensor is that of the atom at its site's listed position, with a row for each direction of the field. An element's sites are numbered in the structure's order.", "The listed frequencies are harmonic, at Γ and transverse, with each degenerate set given once. Stability away from Γ wasn't calculated.", "The static permittivity is for a cell that keeps its shape, so it leaves out any part from a piezoelectric strain.", "The remaining notes are on the crystal's structure and ground state.", "In a chromate or an alkali metal's vanadate, the gap in r²SCAN can be too wide, as four were by 15 to 23% in our tests."], "structure": {"cell": {"a": 9.233, "c": 9.385}, "sites": [["Ca", "8g", 0.2078, 0.2608, 0.0246], ["Al", "2a", 0, 0, 0], ["Al", "2b", 0, 0, 0.5], ["Al", "8g", 0.0142, 0.2482, 0.7449], ["Cr", "2c", 0, 0.5, 0.25], ["O", "8g", -0.0135, 0.6446, 0.1493], ["O", "8g", 0.0229, 0.8419, 0.9042], ["O", "8g", 0.0692, 0.1484, 0.5963], ["O", "8g", 0.1481, 0.6647, 0.7039]], "relaxed_in": "r²SCAN", "starting_structure": "a calculated one from the Materials Project"}, "values": {"static_permittivity": 7.99, "electronic_permittivity": 2.66, "ionic_permittivity": 5.33, "refractive_index": 1.63, "principal_refractive_indices": [1.629, 1.629, 1.632], "birefringence": 0.003, "reflectance_below_the_gap": 0.057, "electronic_polarisability_Å3_per_formula_unit": 34.0, "static_permittivity_tensor": [[7.89, 0, 0], [0, 7.89, 0], [0, 0, 8.19]], "electronic_permittivity_tensor": [[2.65, 0, 0], [0, 2.65, 0], [0, 0, 2.66]], "born_charges_e": [{"site": "Ca", "mean": 2.41, "tensor": [[2.47, 0.05, 0.1], [-0.1, 2.34, 0], [-0.05, -0.01, 2.43]]}, {"site": "Al1", "mean": 2.59, "tensor": [[2.73, -0.05, 0], [0.05, 2.73, 0], [0, 0, 2.3]]}, {"site": "Al2", "mean": 2.49, "tensor": [[2.57, 0.01, 0], [-0.01, 2.57, 0], [0, 0, 2.33]]}, {"site": "Al3", "mean": 2.47, "tensor": [[2.57, -0.01, -0.03], [-0.03, 2.26, 0.1], [0.04, 0.04, 2.59]]}, {"site": "Cr", "mean": 2.99, "tensor": [[2.96, -0.17, 0], [0.17, 2.96, 0], [0, 0, 3.03]]}, {"site": "O1", "mean": -1.4, "tensor": [[-0.8, 0.31, -0.28], [0.36, -1.98, 1.17], [-0.31, 1.14, -1.4]]}, {"site": "O2", "mean": -1.9, "tensor": [[-1.88, -0.01, -0.08], [-0.05, -1.89, -0.4], [-0.02, -0.41, -1.94]]}, {"site": "O3", "mean": -1.8, "tensor": [[-1.77, -0.18, 0.11], [-0.15, -1.82, -0.52], [0.08, -0.52, -1.81]]}, {"site": "O4", "mean": -1.81, "tensor": [[-1.9, 0.47, 0.03], [0.49, -1.74, 0.09], [0.14, 0.06, -1.79]]}], "infrared_active_frequencies_cm-1": [34, 69, 90, 91, 113, 146, 164, 183, 185, 208, 208, 236, 245, 277, 287, 303, 327, 380, 389, 390, 397, 400, 414, 415, 424, 462, 510, 521, 629, 635, 681, 685, 816, 850, 862, 888, 924, 930, 934, 957], "permittivity_that_each_adds": [0.72, 0.42, 0.04, 0.7, 0.1, 0.48, 0.19, 0.0, 0.11, 0.09, 0.02, 0.28, 0.52, 0.01, 0.01, 0.01, 0.01, 0.0, 0.48, 0.23, 0.06, 0.03, 0.02, 0.04, 0.07, 0.0, 0.0, 0.0, 0.11, 0.05, 0.02, 0.04, 0.02, 0.19, 0.08, 0.05, 0.06, 0.0, 0.08, 0.0], "other_optical_frequencies_cm-1": [76, 110, 180, 183, 214, 233, 283, 307, 346, 393, 447, 458, 499, 532, 883, 901, 923, 956], "highest_polar_longitudinal_frequency_cm-1": 986}, "ground_state": {"method": "r²SCAN", "program": "dft", "energy_above_hull_meV_per_atom": 22, "magnetic_order": "none"}, "notes_on_the_results": {"notes": ["Of the 5.33 that the ions add to the mean permittivity, 0.72 comes from the vibration at 34 cm⁻¹ (kinetic energy 68% O and 22% Ca), 0.70 from that at 91 cm⁻¹ (55% O, 28% Ca and 12% Cr) and 0.52 from that at 245 cm⁻¹ (43% O, 43% Ca and 14% Al). The polar vibrations' mean frequency, weighted by what each adds and taken over inverse squares, is 79 cm⁻¹.", "The lowest optical vibration's kinetic energy is 68% O and 22% Ca, and the highest one's 77% O and 21% Al."]}, "run_times": {"this_property": ["r²SCAN DFPT Γ-point phonons, permittivity and Born charges with their ground state (27 atoms, 3×3×3 k-mesh, further k-points of its own for the field's response): 52 s on 16 vCPUs (AMD EPYC)."]}}